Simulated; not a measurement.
{"formula": "Ni6Zn5In", "space_group": "Immm", "property": "plasma frequency and Fermi velocity", "method": {"name": "r²SCAN", "program": "The DFT code and BoltzTraP2 26.3.1", "known_error": "In our tests on 28 metals, its plasma frequencies missed the measured ones by 13% in the median and were mostly too high, most of all in the magnets Fe and FeSn, at 1.7 and 2.6 times the measured."}, "notes": ["BoltzTraP2 interpolated the bands from 4283 irreducible k-points. The sums over the Fermi surface are at 300 K, without spin–orbit coupling. The plasma frequency is Drude's, unscreened. All electrons are taken to have one mean free path λ, which isn't calculated. Correlations that make electrons heavier are left out."], "structure": {"cell": {"a": 3.835, "b": 6.6, "c": 11.55}, "sites": [["Ni", "4g", 0, 0.2334, 0], ["Ni", "8l", 0, 0.2572, 0.3303], ["Zn", "2b", 0, 0.5, 0.5], ["Zn", "4i", 0, 0, 0.1693], ["Zn", "4j", 0.5, 0, 0.3301], ["In", "2c", 0.5, 0.5, 0]], "relaxed_in": "r²SCAN", "starting_structure": "a calculated one from the Alexandria database"}, "values": {"plasma_frequency_eV": 6.01, "rms_fermi_velocity_1e5_m_per_s": 7.48, "resistivity_times_mean_free_path_1e-16_ohm_m2": 10.7, "lowest_plasma_frequency_eV": 5.14, "highest_plasma_frequency_eV": 7.44, "resistivity_times_mean_free_path_along_best_axis_1e-16_ohm_m2": 6.97, "resistivity_times_mean_free_path_along_worst_axis_1e-16_ohm_m2": 14.9}, "ground_state": {"method": "r²SCAN", "program": "dft", "energy_above_hull_meV_per_atom": 38, "magnetic_order": "none"}, "notes_on_the_results": {"notes": ["The plasma frequency is 7.44 eV along b, 5.17 along a and 5.14 along c, with a root mean square of 6.01. On their own k-mesh, these sums have 0.30 states per eV and atom at the Fermi level.", "The resistivity times λ is 6.97 × 10⁻¹⁶ Ω m² along b, 14.3 along a and 14.9 along c, with a harmonic mean of 10.7."]}, "run_times": {"this_property": ["r²SCAN single point with band energies, 13 runs (12 atoms, 300 k-points): from 7 s (bands at 93 k-points) to 33 s (bands at 1,070 k-points) on 16 vCPUs (AMD EPYC), summing to 4.9 min.", "BoltzTraP2, band interpolation and Boltzmann transport, 4 runs (12 atoms): from 11 s (7 bands, 93 irreducible k-points) to 18 s (8 bands, 1,737 irreducible k-points) on 4 vCPUs (AMD EPYC), summing to 57 s.", "BoltzTraP2, band interpolation and Boltzmann transport (12 atoms, 8 bands, 4,283 irreducible k-points): 59 s on 32 vCPUs (Intel Xeon).", "Together these used 1.9 vCPU-hours."]}}